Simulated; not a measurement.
{"formula": "KNa2AsO4", "space_group": "I-42m", "property": "band gap", "method": {"name": "HSE06, without phonons or spin–orbit coupling, but for the values that name the coupling", "program": "dft", "known_error": "In our tests on crystals other than halides to which it gave 4 to 6 eV, HSE06 missed 14 measured band gaps by 0.4 eV on average, nearly always too narrow, and 28 edges of absorption by as much, either way."}, "notes": ["Coordinates of k are in the reciprocal axes of the conventional cell."], "values": {"band_gap_eV": 5.54, "gap_type": "indirect", "valence_top_at": "zone-boundary point k = (0, 0, 1)", "conduction_bottom_at": "Γ", "least_direct_gap_eV": 5.79, "least_direct_gap_at": "Γ", "band_gap_with_spin_orbit_eV": 5.53}, "structure": {"cell": {"a": 5.728, "c": 7.246}, "sites": [["K", "2a", 0, 0, 0], ["Na", "4d", 0, 0.5, 0.25], ["As", "2b", 0, 0, 0.5], ["O", "8i", 0.1732, 0.1732, 0.368]], "relaxed_in": "r²SCAN", "starting_structure": "a calculated one, made by putting other elements into a structure from the Materials Project or the Crystallography Open Database and relaxing it with the learned potential PET-OMat"}, "ground_state": {"method": "r²SCAN", "program": "dft", "energy_above_hull_meV_per_atom": 0, "band_gap_eV": 4.4, "magnetic_order": "none"}, "notes_on_the_results": {"notes": ["The gap with spin–orbit coupling is HSE06's, less the 0.01 eV that the coupling takes from the gap in r²SCAN on this structure."]}, "run_times": {"this_property": ["HSE06 single point with band energies (8 atoms, 75 k-points, bands at 4 k-points): 15 s on 16 vCPUs (Intel Xeon).", "r²SCAN+SOC single point with band energies (8 atoms, 72 k-points, with a search for the band edges over many further k-points): 7 s on 16 vCPUs (AMD EPYC).", "Together these used 5.9 vCPU-minutes.", "Of these, the runs added for a study of the band edges with spin–orbit coupling (methods run: r²SCAN+SOC) used 1.9 vCPU-minutes.", "A calculation may also rest on runs that weren't added for it."]}}